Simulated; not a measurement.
{"step": "Al(C2H5)F2* → Al(C2H5)F* + F*", "face": "CoAl(110)", "about": "Part of a network of reactions for the thermal atomic layer deposition of CoAl on itself. The slab was cut from the crystal at rev-vdW-DF2's lattice (a = 2.839 Å), and is 6.2 Å thick, with its lowest 50% of atoms held and Al and Co outermost. It's the face that NiAl and RhAl have lowest in rev-vdW-DF2, and its surface energy is 5% above that of CoAl's own lowest, (210), at the middle of the film's range of chemical potentials. In rev-vdW-DF2's tests of this slab with Cl, CO and an adatom, a finer k-mesh than the energies' moved an energy of adsorption by up to 0.02 eV (0.8%), a wider cell (where the site was the same) by 0.006 eV (0.3%), and more held layers by 0.04 eV (1.9%), where the percentages are of those energies' mean size. The clean slab has no moment in rev-vdW-DF2, but r²SCAN+rVV10 has a magnetic state that is 41 meV an atom lower, which isn't used.", "method": "Plane-wave PAW DFT in our DFT code. rev-vdW-DF2 made the structures and vibrations, from starts that learned potentials proposed, and r²SCAN+rVV10, optB88-vdW and RPBE are single points on those structures. optB88-vdW is close kin to rev-vdW-DF2, so their agreement shows little, and RPBE has no dispersion, so it binds large fragments too weakly. A star marks what is adsorbed. Each fragment is alone in its cell on a clean face, where a film that grows is crowded and rough. Energies are electronic, with no zero-point energy unless they say so. The slab is Al32Co32, with its lowest 32 atoms held, in a cell of 0.91 nm² by 25 Å, with a dipole correction. Its k-mesh is 2×2 shifted for structures and 3×3 shifted for energies, which are extrapolated from a Gaussian smearing of 0.2 eV. Each energy had a search for lower electronic states. rev-vdW-DF2's also tested for a magnet, and the other methods have spin only where it found one. Wavenumbers are with the slab held still, so by the reduced mass the stretch of a bond to one of its atoms is too low, by up to about half where that atom is much the lighter. Reactants and products are each at their lowest found, and apart, from runs that aren't among those timed here. Free molecules and solids were relaxed in rev-vdW-DF2 too, in cells and meshes of their own, and each method has one cutoff for them and the slab. Atoms count as bonded within 1.22 times the sum of their covalent radii plus 0.1 Å, and hollows of different stacking aren't told apart.", "search": "The learned potential PET-MAD began 18 scans and 40 guesses with the bonds half made, and refined the lowest, which it also tried at 24 other places. Another learned potential climbed from 32 copies of the lowest tops. DFT tried 4 of the lowest paths, and a lower one may exist. Moves between sites and conformers are taken to be faster than the step. One calculator jumped between all these structures, which is the likely cause of any warning on its trajectory's energy.", "known_errors": ["Against 15 barriers of small molecules on Ru, Rh, Ir and NiAl, derived from measurements (three are those of functionals that match molecular beams, one of them RPBE), the mean absolute error was 0.41 eV (46% of the mean size) in rev-vdW-DF2, 0.50 (55%) in r²SCAN+rVV10, 0.35 (39%) in optB88-vdW and 0.16 (18%) in RPBE. On average rev-vdW-DF2 put the 7 from the gas 0.56 eV (77%) too low, the 5 splittings on the surface 0.29 eV (31%) too low and the 3 recombinations 0.28 eV (22%) too high. In rev-vdW-DF2, 29 differences between them of over 0.2 eV (0.87 on average) were 58% off, and 86% had the right sign. So rev-vdW-DF2 missed our pass mark (0.2 eV and 25%, with differences under 50% off and 85% right in sign). RPBE met it. Trends between faces are barely tested. No measured case had a halogen, a precursor or a large ligand, or was on Mo or a silicide.", "In all 26 whole reactions that were checked against tabulated enthalpies (of metal halides, carbonyls and RuO₄), all four methods put the way from the gaseous precursor to the film too far uphill, by a mean 1.6 to 1.9 eV a molecule (47% to 57% of the mean size). Their spread doesn't show this error, and how it's shared among the steps is unknown.", "A random 162 steps were searched again on PET-MAD alone, about three times as hard and from another seed. In rev-vdW-DF2 its top was over 0.1 eV lower (about 14% of a typical barrier) in 24, and that much higher in 11. Only 10 of the lower ones were converged saddles that lead to the products, and those were at most 0.5 eV lower.", "As a test of the program alone, VASP made r²SCAN+rVV10 single points on the same structures for 1099 steps of smaller fragments without spin. Its barriers differed from our DFT code's by a mean 0.004 eV (0.6% of their mean size), and by at most 0.03."], "outcome": "The top is a saddle that was converged on DFT's forces, with a negative curvature along its mode. DFT relaxations from its two sides gave the structures before and after it. Those could stop at 0.05 eV/Å, so either may be a shelf and no true minimum.", "top_above_the_reactants_eV": {"rev-vdW-DF2": 0.59, "r²SCAN+rVV10": 0.48, "optB88-vdW": 0.62, "RPBE": 0.64, "range": "0.16 eV, 27% of their mean size (0.14 eV without RPBE)"}, "top_above_the_free_molecule_eV": {"rev-vdW-DF2": -1.17, "r²SCAN+rVV10": -1.47, "optB88-vdW": -1.23, "RPBE": -0.29, "range": "1.18 eV, 113% of their mean size (0.30 eV without RPBE)", "signs": "agree"}, "reaction_energy_eV": {"rev-vdW-DF2": 0.54, "r²SCAN+rVV10": 0.47, "optB88-vdW": 0.59, "RPBE": 0.6, "range": "0.13 eV, 24% of their mean size (0.12 eV without RPBE)", "signs": "agree"}, "rates": {"about": "By transition-state theory, at kT/h over the highest in free energy of the top and the two sides, with no tunnelling, diffusion or count of equivalent paths. Where two fragments meet, a constant is per site, and is to be multiplied by both coverages. The adsorbate's atoms vibrate harmonically on a rigid slab, with imaginary modes and those under 50 cm⁻¹ raised to that, which understates the entropy of what is loosely bound.", "°C": [200, 300, 400], "forward": {"rev-vdW-DF2_zero_point_change_to_the_top_eV": -0.02, "rev-vdW-DF2_prefactor_over_the_top_at_300_°C_per_s": "8.2e+12", "log10_rate_constant_per_s": {"rev-vdW-DF2": [6.8, 7.9, 8.7], "r²SCAN+rVV10": [8.0, 8.9, 9.5], "optB88-vdW": [6.5, 7.6, 8.5], "RPBE": [6.3, 7.5, 8.3], "range": [1.7, 1.4, 1.2], "range_without_RPBE": [1.5, 1.3, 1.0]}}, "backward": {"rev-vdW-DF2_zero_point_change_to_the_top_eV": 0.0, "rev-vdW-DF2_prefactor_over_the_top_at_300_°C_per_s": "1.9e+12", "log10_rate_constant_per_s": {"rev-vdW-DF2": [11.7, 11.8, 11.9], "r²SCAN+rVV10": [12.1, 12.2, 12.2], "optB88-vdW": [11.9, 12.0, 12.0], "RPBE": [11.9, 11.9, 12.0], "range": [0.4, 0.4, 0.3], "range_without_RPBE": [0.4, 0.4, 0.3]}}, "from_the_gas": {"about": "Of an ideal gas that is trapped at every collision, and then either leaves or takes this step, on 15 sites a nm².", "collisions_per_site_and_s_at_10_Pa": [8300.0, 7600.0, 7000.0], "log10_chance_per_collision": {"rev-vdW-DF2": [0.0, 0.0, 0.0], "r²SCAN+rVV10": [0.0, 0.0, 0.0], "optB88-vdW": [0.0, 0.0, 0.0], "RPBE": [-2.5, -2.9, -3.1], "range": [2.5, 2.9, 3.1], "range_without_RPBE": [0.0, 0.0, 0.0]}}}, "in_rev-vdW-DF2": {"apart": {"Al(C2H5)F2*": "Al to 2 Al and 1 Co; F to 1 Al (×2)", "Al(C2H5)F*": "Al to 2 Al and 2 Co; F to 1 Al", "F*": "F to 1 Al and 1 Co"}, "along_the_path": {"before": {"eV_against_the_top_on_the_structures_mesh": -0.6, "parting_Al1–F10_Å": 1.84, "bonded": "Al to 2 Al and 1 Co; F to 1 Al (×2)"}, "top": {"eV_against_the_top_on_the_structures_mesh": 0.0, "parting_Al1–F10_Å": 2.67, "bonded": "Al to 2 Al and 1 Co; F to 1 Al (×2)"}, "after": {"eV_against_the_top_on_the_structures_mesh": -0.12, "parting_Al1–F10_Å": 3.98, "bonded": "Al to 2 Al and 2 Co; F to 1 Al; F to 1 Al and 1 Co"}}, "at_the_top": {"bonds_to_the_slab_Å": {"Al1–Co(s)": [2.28], "Al1–Al(s)": [2.78, 3.0], "F9–Al(s)": [1.97], "F10–Al(s)": [1.79]}, "own_bonds_Å": {"Al1–C2": 1.96, "C2–C5": 1.53, "Al1–F9": 1.8}, "bader_charge_e": -0.45, "bader_charges_e": {"Al1": 2.06, "C2": -0.67, "C5": 0.03, "F9": -0.95, "F10": -0.88}, "work_function_eV": {"clean": 5.0, "with_it": 4.81}, "d_band_centre_of_the_bonded_atoms_when_clean_eV": -0.72, "largest_move_of_a_slab_atom_Å": 0.11, "wavenumbers_cm-1": "118i 53 71 75 95 116 121 198 218 224 272 293 443 519 586 629 897 930 987 1162 1211 1367 1390 1440 1454 2915 2920 2953 2976 2978", "structure_Å": "Al1 0.00 0.00 2.00; C2 0.14 -0.79 3.79; H3 -0.76 -0.47 4.35; H4 0.99 -0.32 4.31; C5 0.27 -2.32 3.79; H6 1.18 -2.65 3.27; H7 0.31 -2.73 4.81; H8 -0.58 -2.80 3.28; F9 -0.42 1.76 2.03; F10 -2.62 0.29 1.55; Al(s) -0.60 1.91 0.07; Al(s) -2.19 -0.54 0.03; Co(s) 0.23 -0.47 -0.22"}}, "notes": ["No barrier was sought between the gas and its adsorbed state."], "run_times": ["a search for a fragment's poses with the learned potential PET-MAD (74 atoms): 518 s on 16 vCPUs (AMD EPYC).", "a search for a step's saddles with the learned potential PET-MAD (74 atoms): 577 s on 16 vCPUs (AMD EPYC).", "rev-vdW-DF2 search for a saddle and its ends in our DFT code, with the learned potential PET-MAD choosing the steps, 2 runs (74 atoms): 242 to 456 s each on 16 vCPUs (AMD EPYC).", "rev-vdW-DF2 relaxation of a slab in our DFT code (64 atoms): 17 s on 16 vCPUs (AMD EPYC).", "rev-vdW-DF2 single point on a slab in our DFT code, with a search for lower electronic states, 3 runs (64 to 74 atoms): 11 to 352 s each on 16 vCPUs (AMD EPYC).", "r²SCAN+rVV10 single point on a slab in our DFT code, with a search for lower electronic states, 2 runs (64 to 74 atoms): 66 to 86 s each on 16 vCPUs (AMD EPYC).", "optB88-vdW single point on a slab in our DFT code, with a search for lower electronic states, 2 runs (64 to 74 atoms): 23 to 64 s each on 16 vCPUs (AMD EPYC, Intel Xeon).", "RPBE single point on a slab in our DFT code, with a search for lower electronic states, 2 runs (64 to 74 atoms): 18 to 22 s each on 16 vCPUs (AMD EPYC).", "searches for saddles and their ends with a learned potential, and not DFT (74 atoms): 15 s on one shared H100.", "rev-vdW-DF2 force constants of an adsorbate by finite differences in our DFT code, 2 runs (74 atoms): 308 to 351 s each on 16 vCPUs (AMD EPYC)."]}